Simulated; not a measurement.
{"formula": "Mn3ZnGa2", "space_group": "P4/mmm", "property": "magnetocrystalline anisotropy and orbital moments", "method": {"name": "r²SCAN with spin–orbit coupling, in the projected form, by second variation, summed by tetrahedra", "program": "dft", "known_error": "On 20 ferromagnetic metals in our tests, given their measured structures and orders, it had the measured easy direction for 16 and the anisotropy constant within a factor of two for 10, but another order can reverse its sign. r²SCAN has no unique form for spins that can tilt. On 60 random magnets with small cells, in the DFT code but with smearing, older PAW data and coarser k-meshes, the spin–orbit part in its multicollinear form, which we trust less, differed from the projected form's by a median of 21%, and had the other sign for 6. In the projected form, second variation came within 10% of self-consistent runs for 56 of the 58 of those that had both."}, "notes": ["The anisotropy is for 0 K, and includes the dipolar energy. We haven't tested the orbital moments against measurements.", "The remaining notes are on the crystal's structure and ground state.", "r²SCAN can give a metal moments that are too large, or that the real one lacks, and can choose the wrong order.", "r²SCAN's large moments on Mn made several metals' volumes over 5% too large in our tests."], "caution": "The crystal's structure or ground state is in some doubt; see the notes after the results.", "values": {"anisotropy_constant_MJ_per_m3": -0.25, "anisotropy_energy_meV_per_magnetic_atom": -0.044, "easy_plane_at_right_angles_to": "c", "direction_is_clear_of_the_k_point_error": true, "field_that_turns_it_out_of_the_plane_T": 1.3, "spin_magnetisation_T": 0.47, "orbital_moments_μB": {"spins along c": {"Mn1": 0.016, "Mn2": 0.013, "Zn": -0.002}, "spins along a": {"Mn1": 0.011, "Mn2": 0.009, "Zn": -0.003}}}, "structure": {"cell": {"a": 2.796, "c": 10.811}, "sites": [["Mn", "1a", 0, 0, 0], ["Mn", "2g", 0, 0, 0.3331], ["Zn", "1d", 0.5, 0.5, 0.5], ["Ga", "2h", 0.5, 0.5, 0.1674]], "relaxed_in": "r²SCAN", "starting_structure": "a calculated one from the Alexandria database"}, "ground_state": {"method": "r²SCAN", "program": "dft", "energy_above_hull_meV_per_atom": null, "magnetic_order": "ferrimagnetic"}, "notes_on_the_results": {"notes": ["In the calculated order, spins are parallel out to 2.80 Å, and opposed in all of the Mn1–Mn2 pairs at 3.60 Å and in none of the Mn2–Mn2 pairs at 3.61 Å. An element's sites are numbered as they come in the structure. The real crystal's pattern can be another.", "Spin–orbit coupling is added to the collinear state by second variation. In r²SCAN the spin moments within atomic spheres are Mn1 −3.46, Mn2 3.51, Zn −0.11 μB.", "The spins lie in the plane at right angles to c. Along c they cost 0.044 meV per magnetic atom more, so K = −0.250 MJ/m³, to within about 0.008 from the k-points and how they are summed.", "In meV per magnetic atom, the energy along a less that along c is made of +0.138 from spin–orbit coupling in second variation with smearing, +0.000 from removing the smearing and −0.182 from the dipolar fields between the atoms (without a sample's shape). Half the change in each element's spin–orbit energy is Mn +0.136, Zn +0.011, Ga −0.009. That splits what two elements cause together equally between them, and would add up to the first part if second order were exact.", "Orbital moments are means over a site's atoms, projected on orthogonalised (Löwdin) atomic orbitals, in second variation, and positive where parallel to the atom's spin.", "As a magnet it has no easy axis, and so no magnetic hardness.", "The dipolar part is summed over the spin density of the run without spin–orbit coupling. It leaves out each atom's field on itself, taking an atom to be all the points that lie nearest to it. With touching spheres as the atoms, it would be −0.181 meV per magnetic atom, in place of −0.182.", "In its projected form, r²SCAN sees the spin density only along the direction that is being tested, so a tilt of the spins away from that direction has no exchange field.", "The finest k-mesh has 5,408 points. The directions' energies are summed on it by tetrahedra, which have no smearing but converge more slowly with the k-mesh. The density, the spin and orbital moments and the elements' shares have a Gaussian smearing of 0.1 eV. The PAW data and the cutoff, of 528 eV, are the defaults of the DFT code.", "The remaining notes are on the crystal's structure and ground state.", "Against the structure on which the magnetic orders were first compared, the lowest one's relaxation strains the crystal by up to 3.5%.", "The energy above the hull isn't given."]}, "run_times": {"this_property": ["r²SCAN single point (6 atoms, 676 k-points, spin-polarised): 30 s on 4 vCPUs (Intel Xeon).", "NumPy and SciPy, dipolar sum over the spin density: 4 s on 4 vCPUs (Intel Xeon).", "r²SCAN single point with force-theorem magnetic anisotropy, continued from the converged state (6 atoms, 676 k-points, 5,408-point k-mesh for the non-self-consistent bands, spin-polarised): 3.8 min on 4 vCPUs (Intel Xeon).", "Together these used 18 vCPU-minutes."]}}